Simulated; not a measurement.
{"formula": "ScFe2Al4", "space_group": "I4/mmm", "property": "magnetic moments under pressure", "method": {"name": "r²SCAN, from cells of slightly less and more volume with the shape and atoms relaxed, at 0 K", "program": "dft", "known_error": "In our tests of r²SCAN on three strongly magnetic metals, the net moment's fall with pressure was within 12% of the measured one in two of them, but three times too small in YFe₂, and in 29 crystals whose d ln m/d ln V was 1 or more, another meta-GGA found no magnetic order in half, and typically differed by a factor of two in the rest."}, "notes": ["The remaining notes are on the crystal's structure and ground state.", "r²SCAN puts the magnetic metals Cr, Fe and Co too low in energy beside many of their compounds, so one that has been made can seem unstable, most of all where that element is among its competing phases.", "r²SCAN can give a metal moments that are too large, or that the real one lacks, and can choose the wrong order."], "caution": "Some of these results are doubtful; see the notes after them.", "structure": {"cell": {"a": 6.446, "c": 5.011}, "sites": [["Sc", "2a", 0, 0, 0], ["Fe", "4d", 0, 0.5, 0.25], ["Al", "8h", 0.3002, 0.3002, 0]], "relaxed_in": "r²SCAN", "starting_structure": "a calculated one from the Alexandria database"}, "values": {"log_moment_slope_with_log_volume": 1.36, "hydrostatic_bulk_modulus_GPa": 103}, "ground_state": {"method": "r²SCAN", "program": "dft", "energy_above_hull_meV_per_atom": 88, "magnetic_order": "ferrimagnetic", "kind_of_order_is_decided_in_this_method": false}, "notes_on_the_results": {"notes": ["With 2% less and more volume (steps of 0.02 in ln V), and the shape and atoms relaxed, in the same magnetic order, the pressure changes by +2.15 and −1.99 GPa, which is a bulk modulus of 103 GPa. Each 1% of volume changes a by 0.36% and c by 0.28%.", "The integral of the spin density's size, which is 0.86 μB per atom, changes by −2.83% when squeezed and by +2.60% when stretched, so d ln m/d ln V is 1.36. The net moment changes by −0.005 and −0.028 μB per formula unit.", "Its elastic constants didn't settle whether the structure is mechanically stable, and these results are for it with its symmetry kept.", "The remaining notes are on the crystal's structure and ground state.", "The magnetic order is undecided, since the lowest states are too close to rank with confidence.", "In its magnetic order, a distortion shifts atoms by up to 0.03 Å, which is averaged out in the structure that is given."]}, "run_times": {"this_property": ["r²SCAN relaxation in a fixed cell, 6 runs (14 atoms, 500 k-points, spin-polarised): from 51 s (2 steps) to 1.8 min (4 steps) on 16 vCPUs (Intel Xeon), summing to 7.2 min."]}}